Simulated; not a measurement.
{"formula": "PrSmBr5", "space_group": "P2_1/m", "property": "band gap", "method": {"name": "HSE06, without phonons or spin–orbit coupling", "program": "our DFT code", "known_error": "We have no test on such magnets, and in our tests on 44 magnetic insulators of 3d metals HSE06 missed the measured gap by 0.7 eV on average."}, "notes": ["Whether the gap is direct is judged in the zone of the magnetic cell, which is twice as large as the crystal's primitive cell and folds its bands.", "Real 4f levels can lie within the gap, and absorb light below it.", "The remaining notes are on the crystal's structure and ground state.", "Pr and Sm are calculated as trivalent, with their 4f electrons held in the core, so those moments and levels are left out. Their PAW files are pslibrary's, regenerated with an added f projector that was set by agreement with VASP.", "Sm's empty 4f level may really lie below the conduction band, and narrow the gap. Sm is really divalent in salts such as its diiodide, but is held trivalent here. This crystal's salt-forming anions can't take three electrons from each Sm, so it may really hold Sm²⁺, with another gap, volume and energy, or lie above a mixture that does.", "r²SCAN+rVV10 can choose the wrong magnetic order, or give one to a crystal that really has none."], "caution": "The crystal's structure or ground state is in some doubt; see the notes after the results.", "values": {"band_gap_eV": 0.91, "gap_type": "indirect", "least_direct_gap_eV": 1.04, "sizes_of_the_largest_moments_within_atomic_spheres_μB": {"Sm": 0.17, "Pr": 0.16}}, "structure": {"cell": {"a": 7.775, "b": 4.14, "c": 13.203, "beta": 89.14}, "sites": [["Pr", "2e", 0.0789, 0.25, 0.1622], ["Sm", "2e", 0.5775, 0.25, 0.6579], ["Br", "2e", 0.1533, 0.25, 0.9294], ["Br", "2e", 0.3109, 0.25, 0.4891], ["Br", "2e", 0.6635, 0.25, 0.276], ["Br", "2e", 0.6437, 0.25, 0.878], ["Br", "2e", 0.9539, 0.25, 0.6732]], "relaxed_in": "r²SCAN+rVV10", "starting_structure": "a calculated one from the Alexandria database"}, "ground_state": {"method": "r²SCAN+rVV10", "program": "our DFT code", "energy_above_hull_meV_per_atom": 0, "band_gap_eV": 0.57, "magnetic_order_without_4f_moments": "antiferromagnetic", "kind_of_order_is_decided_in_this_method": false}, "notes_on_the_results": {"notes": ["The remaining notes are on the crystal's structure and ground state.", "The crystal's strongest bonds, judged by their lengths, formed layers before its relaxation, and now form a three-dimensional network.", "The magnetic order is undecided, since the lowest states are too close to rank with confidence.", "The gap depends on the order: in r²SCAN+rVV10 and on the same k-points, another state, with a net moment of 1.0 μB per formula unit, has a gap that is 0.25 eV narrower."]}, "run_times": {"this_property": ["Our DFT code, HSE06 single point with band energies (28 atoms, 15 k-points, bands at 9 k-points, spin-polarised): 23 min on 32 vCPUs (Intel Xeon)."]}}